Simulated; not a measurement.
{"formula": "U2Pt2In", "space_group": "P4/mbm", "property": "Bader charges", "method": {"name": "r²SCAN, with Bader's analysis of the density", "program": "our DFT code", "known_error": "In our tests on over 100 crystals, our DFT code's and VASP's mean charges of an element differed by 0.01 e in the median, and by about 0.3 e at most, in perchlorates, where our DFT code's match a calculation with all the electrons."}, "notes": ["A Bader charge is not an oxidation state: in a salt it's usually smaller, and in an alloy it also counts how the atoms share the space.", "Our own script averages the atoms' charges, and gives any maximum of the density on a bond between two like atoms of a non-metal or metalloid to those atoms.", "Electrons between the atoms, as in an electride, count as an atom's unless the density has a maximum there.", "The values leave out spin–orbit coupling.", "The remaining notes are on the crystal's structure and ground state.", "A partly filled 5f shell has several states in r²SCAN, and a calculation can end in one that is up to 0.1 eV per atom above the lowest, with another gap and another ranking of the magnetic orders. In our tests, r²SCAN's volumes for metals with moments on uranium ran from 4% too small to 7% too large.", "DFT can miss strong correlation in the 5f bands of uranium, so the real states at the Fermi level may be quite different.", "r²SCAN can give a metal moments that are too large, or that the real one lacks, and can choose the wrong order."], "caution": "The crystal's structure or ground state is in some doubt; see the notes after the results.", "values": {"mean_charges_e": {"U": 1.58, "Pt": -1.5, "In": -0.15}, "mean_basin_volumes_Å3": {"U": 20.6, "Pt": 24.0, "In": 23.9}}, "structure": {"cell": {"a": 7.787, "c": 3.73}, "sites": [["U", "4g", 0.172, 0.672, 0], ["Pt", "4h", 0.3688, 0.8688, 0.5], ["In", "2b", 0, 0, 0.5]], "relaxed_in": "r²SCAN", "starting_structure": "a calculated one from the Materials Project"}, "ground_state": {"method": "r²SCAN", "program": "our DFT code", "energy_above_hull_meV_per_atom": 0, "magnetic_order": "antiferromagnetic", "kind_of_order_is_decided_in_this_method": false}, "notes_on_the_results": {"notes": ["The remaining notes are on the crystal's structure and ground state.", "The crystal's relaxation began in space group P4_2/mnm with 20 atoms in the primitive cell, and ended within 0.03 Å of the higher symmetry of space group P4/mbm.", "The ground state's moments on uranium are the spins alone, without the orbital moments that spin–orbit coupling brings. The real moments on uranium, and their order, may be quite different, and in many such metals they vanish.", "The magnetic order is undecided, since the lowest states are too close to rank with confidence.", "In its magnetic order, a distortion shifts atoms by up to 0.01 Å, which is averaged out in the structure that is given."]}, "run_times": {"this_property": ["Our DFT code, r²SCAN single point with Bader charges (20 atoms, 200 k-points, spin-polarised): 8.5 min on 16 vCPUs (AMD EPYC)."]}}